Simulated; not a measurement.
{"step": "Rh(cod)(Cp)* → Rh(Cp)* + cod*", "covered_by": "O*, 12 in the cell, or 7.6 a nm²", "abbreviations": {"cod": "1,5-cyclooctadiene, C8H12", "Cp": "cyclopentadienyl, C5H5"}, "face": "Rh(111)", "about": "Part of a network of reactions for the thermal atomic layer deposition of Rh on itself. The slab was cut from the crystal at rev-vdW-DF2's lattice (a = 3.811 Å), and is 6.6 Å thick, with its lowest 50% of atoms held. In rev-vdW-DF2's tests of this slab with Cl, CO and an adatom, a finer k-mesh than the energies' moved an energy of adsorption by up to 0.01 eV (0.6%), a wider cell (where the site was the same) by 0.04 eV (2.1%), and more held layers by 0.06 eV (3.0%), where the percentages are of those energies' mean size. The clean slab has no moment in rev-vdW-DF2, but r²SCAN+rVV10 has a magnetic state that is 3 meV an atom lower, which isn't used.", "method": "Plane-wave PAW DFT in our DFT code. rev-vdW-DF2 made the structures and vibrations, from starts that learned potentials proposed, and r²SCAN+rVV10, optB88-vdW and RPBE are single points on those structures. optB88-vdW is close kin to rev-vdW-DF2, so their agreement shows little. RPBE has no dispersion, so it binds large fragments too weakly, to the slab and to each other. A star marks what is adsorbed. Energies are electronic, with no zero-point energy unless they say so. PET-MAD ran with D3 dispersion. The slab is Rh100, with its lowest 50 atoms held, in a cell of 1.57 nm² by 27.5 Å, with a dipole correction. Its k-mesh is 2×2 shifted for structures and 3×3 for energies, which are extrapolated from a Gaussian smearing of 0.2 eV. Each energy had a search for lower electronic states. rev-vdW-DF2's also tested for a magnet, and the other methods have spin only where it found one. In a bond or a structure the slab's atoms are marked (s) and the layer's (l), and z is from the slab's highest atom under the layer alone. Atoms count as bonded within 1.22 times the sum of their covalent radii plus 0.1 Å, and hollows of different stacking aren't told apart. Wavenumbers are with the slab held still, so by the reduced mass the stretch of a bond to one of its atoms is too low, by up to about half where that atom is much the lighter. The layer is held still too, so the stretch of a heavy atom's bond to one of its light atoms can be several times too low. The layer's copies are spectators, and whatever the equation names is added to them. Every structure has that same count, which stay whole on the slab but are arranged anew, and its energy is taken against the layer alone, as its own search arranged it, which needn't be the lowest way. What is added can squeeze the spectators into the rest of a small cell, which can cost more than on a wide face at this coverage. Only a metal atom that is added, bare or in a complex, may bond to spectators, and not if one of its ligands is their like. Any other bond to one counts as another species, and so as another step. Whether such a layer would form, or last at a process's temperature, isn't tested here. Each reactant and product is at its lowest found, in a cell of its own with the whole layer. But Rh(cod)(Cp)* was sought by landing the free molecule, so a lower form may lie behind a barrier. A path may pass through such a form, and the values still count from the given one.", "the_layer_alone_in_rev-vdW-DF2": {"copies_by_their_bonds": {"O to 3 Rh": 12}}, "search": "The learned potential PET-MAD began 32 scans, tried tops in 80 further arrangements of the spectators, and refined the lowest. DFT tried 2 of its lowest paths, and a lower one may exist. Moves between sites, of the spectators too, are taken to be faster than the step.", "known_errors": ["Against 15 barriers of small molecules on Ru, Rh, Ir and NiAl, derived from measurements (three are those of functionals that match molecular beams, one of them RPBE), the mean absolute error was 0.41 eV (46% of the mean size) in rev-vdW-DF2, 0.50 (55%) in r²SCAN+rVV10, 0.35 (39%) in optB88-vdW and 0.16 (18%) in RPBE. On average rev-vdW-DF2 put the 7 from the gas 0.56 eV (77%) too low, the 5 splittings on the surface 0.29 eV (31%) too low and the 3 recombinations 0.28 eV (22%) too high. In rev-vdW-DF2, 29 differences between them of over 0.2 eV (0.87 on average) were 58% off, and 86% had the right sign. So rev-vdW-DF2 missed our pass mark (0.2 eV and 25%, with differences under 50% off and 85% right in sign). RPBE met it. Trends between faces are barely tested. No measured case had a halogen, a precursor or a large ligand, or was on Mo or a silicide.", "In all 26 whole reactions that were checked against tabulated enthalpies (of metal halides, carbonyls and RuO₄), all four methods put the way from the gaseous precursor to the film too far uphill, by a mean 1.6 to 1.9 eV a molecule (47% to 57% of the mean size). Their spread doesn't show this error, and how it's shared among the steps is unknown.", "That check is of clean faces. Among spectators only two values were checked, water's binding among O on Ru and CO's barrier to burning among O on Rh (with 0.44 of a layer, against the measured 0.5), and the mean absolute error was 0.18 eV (20% of the mean size) in rev-vdW-DF2, 0.33 (37%) in r²SCAN+rVV10, 0.18 (21%) in optB88-vdW and 0.27 (30%) in RPBE. These are too few for a pass.", "A lower arrangement may exist. A fragment that is no step's reactant has seldom had such a start.", "Of 161 random states and tops on covered faces, a search twice as long from another seed found one lower by over 0.1 eV for 29 (18%), by 1.12 eV at most, and only a higher one for 25. It found one for 1 of the 2 that had none.", "In 14 random cases with no spin in the narrower cells, VASP's r²SCAN+rVV10 gave the saddles' heights over their two ends within 0.008 eV of this program's on average (1.0% of their mean size), and 0.04 eV at worst."], "outcome": "The top is a saddle that was converged on DFT's forces, with a negative curvature along its mode. DFT relaxations from its two sides gave the structures before and after it. Those could stop at 0.05 eV/Å, so either may be a shelf and no true minimum. It's the highest point of a path of several stages, not all of which DFT followed. The reactants are still whole on both sides of this saddle, so it only changes how they're bound. A further search went on from there towards the products, and its top lies 0.15 eV lower in rev-vdW-DF2.", "top_above_the_reactants_eV": {"covered": {"rev-vdW-DF2": 1.94, "r²SCAN+rVV10": 1.97, "optB88-vdW": 1.83, "RPBE": 2.4, "range": "0.57 eV, 28% of their mean size (0.14 eV without RPBE)"}, "clean": {"rev-vdW-DF2": 1.72, "r²SCAN+rVV10": 1.81, "optB88-vdW": 1.58, "RPBE": 2.06}}, "top_above_the_free_molecule_eV": {"covered": {"rev-vdW-DF2": 0.56, "r²SCAN+rVV10": 0.3, "optB88-vdW": 0.24, "RPBE": 2.65, "range": "2.41 eV, 257% of their mean size (0.32 eV without RPBE)", "signs": "agree"}, "clean": {"rev-vdW-DF2": 0.18, "r²SCAN+rVV10": -0.12, "optB88-vdW": 0.08, "RPBE": 2.24}}, "rise_of_the_top_from_the_clean_face_eV": {"rev-vdW-DF2": 0.38, "r²SCAN+rVV10": 0.42, "optB88-vdW": 0.16, "RPBE": 0.42, "range": "0.26 eV, 75% of their mean size (0.26 eV without RPBE)", "signs": "agree"}, "rates": {"about": "By transition-state theory, at kT/h over the highest in free energy of the top and the two sides, with no tunnelling, diffusion or count of equivalent paths. Where two fragments meet, a constant is per site, and is to be multiplied by both coverages. The adsorbate's atoms vibrate harmonically on a rigid slab, with imaginary modes and those under 50 cm⁻¹ raised to that, which understates the entropy of what is loosely bound. They leave out the layer's own vibrations and the entropy of its arrangements. The products apart have no energy here, so no rise to them is counted.", "°C": [200, 300, 400], "forward": {"rev-vdW-DF2_zero_point_change_to_the_top_eV": 0.03, "rev-vdW-DF2_prefactor_over_the_top_at_300_°C_per_s": "1.5e+12", "log10_rate_constant_per_s": {"rev-vdW-DF2": [-8.8, -5.1, -2.6], "r²SCAN+rVV10": [-9.1, -5.4, -2.8], "optB88-vdW": [-7.7, -4.2, -1.7], "RPBE": [-13.7, -9.1, -6.0], "range": [6.0, 4.9, 4.3], "range_without_RPBE": [1.4, 1.2, 1.1]}}, "from_the_gas": {"about": "Of an ideal gas that is trapped at every collision, and then either leaves or takes this step, on 15 sites a nm². It assumes a free way to where the path begins, which may be a ready hole in the layer, so the real chance may be orders of magnitude lower.", "collisions_per_site_and_s_at_10_Pa": [4900.0, 4400.0, 4100.0], "log10_chance_per_collision_if_the_way_in_is_free": {"rev-vdW-DF2": [-12.7, -11.4, -10.5], "r²SCAN+rVV10": [-9.9, -9.1, -8.5], "optB88-vdW": [-9.3, -8.6, -8.1], "RPBE": [-35.0, -29.9, -26.2], "range": [25.7, 21.3, 18.1], "range_without_RPBE": [3.4, 2.8, 2.4]}}}, "in_rev-vdW-DF2": {"apart": {"Rh(cod)(Cp)*": "C to 1 Rh"}, "along_the_path": {"before": {"eV_against_the_top_on_the_structures_mesh": -1.65, "parting_Rh1–C14_Å": 2.17, "bonded": "no bond to the slab"}, "top": {"eV_against_the_top_on_the_structures_mesh": 0.0, "parting_Rh1–C14_Å": 2.23, "bonded": "C to 1 Rh (×2); Rh to a spectator's O"}, "after": {"eV_against_the_top_on_the_structures_mesh": -0.3, "parting_Rh1–C14_Å": 2.31, "bonded": "C to 1 Rh (×2); Rh to a spectator's O"}}, "at_the_top": {"bonds_to_the_slab_Å": {"C2–Rh(s)": [2.23], "C4–Rh(s)": [2.2]}, "own_bonds_Å": {"C2–C4": 1.41, "C4–C6": 1.5, "C6–C9": 1.53, "Rh1–C12": 2.24, "C9–C12": 1.51, "Rh1–C14": 2.23, "C12–C14": 1.42, "C14–C16": 1.53, "C2–C19": 1.49, "C16–C19": 1.55, "Rh1–C22": 2.12, "Rh1–C24": 2.25, "C22–C24": 1.43, "Rh1–C26": 2.32, "C24–C26": 1.42, "Rh1–C28": 2.34, "C26–C28": 1.43, "Rh1–C30": 2.19, "C22–C30": 1.46, "C28–C30": 1.42}, "bader_charge_e": 0.89, "bader_charges_e": {"Rh1": 0.58, "C2": -0.1, "C4": -0.09, "C6": 0.05, "C9": 0.06, "C12": -0.08, "C14": -0.08, "C16": 0.04, "C19": 0.05, "C22": -0.08, "C24": -0.06, "C26": -0.07, "C28": -0.06, "C30": -0.07}, "work_function_eV": {"the_layer_alone": 6.37, "with_it": 4.24}, "moment_of_the_cell_μB": 0.67, "wavenumbers_cm-1": "18 42 52 76 82 101 113 129 145 157 173 194 228 255 272 295 317 359 371 407 445 514 516 539 551 586 704 737 767 772 793 796 800 804 826 851 864 882 891 901 905 934 971 978 994 999 1007 1011 1039 1048 1073 1105 1112 1137 1164 1195 1204 1225 1246 1273 1284 1287 1319 1329 1334 1338 1352 1390 1399 1400 1412 1417 1424 1439 1461 1471 2868 2893 2899 2936 2945 2978 2990 2995 3002 3016 3019 3038 3117 3139 3152 3156 3201", "to_the_nearest_spectators_Å": ["Rh1–O(l) 2.35", "H7–O(l) 2.04", "H27–O(l) 2.07", "H27–O(l) 2.22"], "structure_Å": "Rh1 0.00 0.00 3.59; C2 0.98 -2.70 2.23; H3 0.08 -2.11 1.97; C4 2.21 -2.00 2.24; H5 2.19 -0.95 1.94; C6 3.25 -2.25 3.29; H7 4.27 -2.27 2.88; H8 3.09 -3.18 3.83; C9 3.12 -1.03 4.21; H10 3.49 -0.13 3.69; H11 3.80 -1.16 5.08; C12 1.74 -0.78 4.76; H13 1.78 0.01 5.53; C14 0.65 -1.66 4.92; H15 0.06 -1.43 5.82; C16 0.32 -3.11 4.56; H17 -0.78 -3.17 4.63; H18 0.69 -3.73 5.41; C19 0.73 -3.78 3.23; H20 -0.08 -4.44 2.90; H21 1.63 -4.40 3.35; C22 -0.86 0.80 5.35; H23 -0.37 0.68 6.31; C24 -0.74 1.93 4.49; H25 -0.09 2.79 4.63; C26 -1.58 1.69 3.37; H27 -1.69 2.35 2.52; C28 -2.30 0.46 3.56; H29 -3.02 0.03 2.87; C30 -1.84 -0.11 4.77; H31 -2.19 -1.04 5.21; Rh(s) 2.10 -3.11 0.34; O(l) 0.73 0.47 1.41; O(l) 4.98 -1.50 1.14; O(l) -0.39 3.15 1.12; O(l) -3.24 3.18 1.16"}}, "notes": ["On the clean face, the reactants are still whole on both sides of the saddle, so it only changes how they're bound.", "In RPBE the reactant lies above the free molecule at this structure, so barriers and rates from that state mean little there."], "doubts": ["Some of these results are doubtful; see the notes after them."], "notes_on_the_results": {"doubts": ["On a rigid slab the saddle has no imaginary mode, so its lowest one is left out of the rates.", "The top has a moment, but r²SCAN+rVV10 would make the whole slab a magnet. So that method ran without spin, and its energy includes rev-vdW-DF2's change with spin, of -0.03 eV."]}, "run_times": ["a search for a fragment's layers with the learned potential PET-MAD (133 atoms): 1,316 s on 16 vCPUs (AMD EPYC).", "anneals by molecular dynamics, and relaxations with a learned potential, and not DFT (112 atoms): 91 s on one shared H100.", "relaxations with a learned potential, and not DFT (112 atoms): 1 s on one shared H100.", "rev-vdW-DF2 relaxation of a slab in our DFT code, 5 runs (112 atoms): 83 to 631 s each on 16 vCPUs (AMD EPYC, Intel Xeon).", "rev-vdW-DF2 single point on a slab in our DFT code, with a search for lower electronic states, 5 runs (112 to 143 atoms): 72 to 4,179 s each on 16 vCPUs (AMD EPYC, Intel Xeon).", "a search for a fragment's poses with the learned potential PET-MAD (131 atoms): 1,422 s on 16 vCPUs (AMD EPYC).", "a search for a step's saddles with the learned potential PET-MAD, 3 runs (131 to 143 atoms): 3,419 to 5,758 s each on 16 vCPUs (AMD EPYC, Intel Xeon).", "a search for a fragment's poses among spectators with the learned potential PET-MAD (143 atoms): 361 s on 16 vCPUs (AMD EPYC).", "rev-vdW-DF2 search for a saddle and its ends in our DFT code, with the learned potential PET-MAD choosing the steps, 2 runs (143 atoms): 3,943 to 18,049 s each on 16 vCPUs (AMD EPYC, Intel Xeon).", "r²SCAN+rVV10 single point on a slab in our DFT code, with a search for lower electronic states, 2 runs (112 to 143 atoms): 408 to 1,137 s each on 16 vCPUs (AMD EPYC, Intel Xeon).", "optB88-vdW single point on a slab in our DFT code, with a search for lower electronic states (112 atoms): 104 s on 16 vCPUs (AMD EPYC).", "RPBE single point on a slab in our DFT code, with a search for lower electronic states (112 atoms): 100 s on 16 vCPUs (AMD EPYC).", "optB88-vdW single point on a slab in our DFT code, with a search for lower electronic states (143 atoms): 856 s on 32 vCPUs (Intel Xeon).", "RPBE single point on a slab in our DFT code, with a search for lower electronic states (143 atoms): 893 s on 32 vCPUs (Intel Xeon).", "rev-vdW-DF2 force constants of an adsorbate by finite differences in our DFT code, 6 runs (143 atoms): 1,627 to 4,105 s each on 16 vCPUs (AMD EPYC, Intel Xeon)."]}